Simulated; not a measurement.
{"series": "Ru(cyclo[C(CHCH3)CHCHCHCH])(dmpd)* → Ru(dmpd)* + cyclo[C(CHCH3)CHCHCHCH]* (dmpd is 2,4-dimethylpentadienyl, C7H11), on the clean faces of conductors", "what_changes": "the face", "about": "These values are gathered from the members' own records, and the series may have further members that aren't given here. A pair of members is compared in the methods that have both. The methods disagree on it if two put it in opposite orders, each by more than any stated margin, and it's otherwise too close to tell if one is within that margin. Signs are counted likewise. A percentage is null where the mean size is within the margin. Agreement between methods doesn't show that they're right.", "quantities": [{"quantity": "the reaction's energy, in eV", "methods_and_checks": ["Plane-wave PAW DFT. rev-vdW-DF2 made the structures and vibrations, from starts that learned potentials proposed, and r²SCAN+rVV10, optB88-vdW and RPBE are single points on those structures. optB88-vdW is close kin to rev-vdW-DF2, so their agreement shows little, and RPBE has no dispersion, so it binds large fragments too weakly. A star marks what is adsorbed. Each fragment is alone in its cell on a clean face, where a film that grows is crowded and rough. Energies are electronic, with no zero-point energy unless they say so. Against 9 binding energies of H, O and small molecules on Ru, Rh and Ir, derived from measurements, the mean absolute error was 0.33 eV (29% of the mean size) in rev-vdW-DF2, 0.49 (43%) in r²SCAN+rVV10, 0.33 (29%) in optB88-vdW and 0.29 (25%) in RPBE. In rev-vdW-DF2, all of them were too strong. RPBE's error is mostly that of NH₃ and two alkanes, which it binds too weakly or not at all. In rev-vdW-DF2, 7 differences between them of over 0.2 eV (0.61 on average) were 25% off, and 100% had the right sign. So rev-vdW-DF2 missed our pass mark (0.2 eV and 25%, with differences under 50% off and 85% right in sign). Trends between faces are barely tested. No measured case had a halogen, a precursor or a large ligand, or was on Mo or a compound. In all 26 whole reactions that were checked against tabulated enthalpies (of metal halides, carbonyls and RuO₄), all four methods put the way from the gaseous precursor to the film too far uphill, by a mean 1.6 to 1.9 eV a molecule (47% to 57% of the mean size). Their spread doesn't show this error, and how it's shared among the steps is unknown."], "members": [{"member": "Ru(0001)", "note": "Ru(cyclo[C(CHCH3)CHCHCHCH])(dmpd)* has a ring that lies on the slab, and holds its Ru by only one carbon, so it's well on the way to splitting.", "rev-vdW-DF2": -0.33, "r²SCAN+rVV10": -0.4, "optB88-vdW": -0.39, "RPBE": -0.68}, {"member": "Ru(10-11)", "note": "Ru(cyclo[C(CHCH3)CHCHCHCH])(dmpd)* has a ring that lies on the slab, and holds its Ru by only one carbon, so it's well on the way to splitting. ", "rev-vdW-DF2": -1.03, "r²SCAN+rVV10": -1.13, "optB88-vdW": -0.98, "RPBE": -1.15}], "agreement": {"margin": 0.05, "all methods but RPBE": {"on_each_member's_sign": {"agree": 2, "disagree": 0}, "on_each_pair's_order": {"agree": 1, "disagree": 0}}, "all methods": {"on_each_member's_sign": {"agree": 2, "disagree": 0}, "on_each_pair's_order": {"agree": 1, "disagree": 0}}, "r²SCAN+rVV10 against rev-vdW-DF2": {"on_each_member's_sign": {"agree": 2, "disagree": 0}, "on_each_pair's_order": {"agree": 1, "disagree": 0}, "mean_difference": -0.085, "mean_absolute_difference_as_percent_of_the_mean_size": 12.5, "mean_absolute_difference_in_changes_between_members_as_percent_of_their_mean_size": 4.3}, "optB88-vdW against rev-vdW-DF2": {"on_each_member's_sign": {"agree": 2, "disagree": 0}, "on_each_pair's_order": {"agree": 1, "disagree": 0}, "mean_difference": -0.005, "mean_absolute_difference_as_percent_of_the_mean_size": 8.1, "mean_absolute_difference_in_changes_between_members_as_percent_of_their_mean_size": 15.7}, "RPBE against rev-vdW-DF2": {"on_each_member's_sign": {"agree": 2, "disagree": 0}, "on_each_pair's_order": {"agree": 1, "disagree": 0}, "mean_difference": -0.235, "mean_absolute_difference_as_percent_of_the_mean_size": 34.6, "mean_absolute_difference_in_changes_between_members_as_percent_of_their_mean_size": 32.9}}}, {"quantity": "the barrier, as the rise from the reactants to the highest of them, the top and the products, in eV", "methods_and_checks": ["Plane-wave PAW DFT. rev-vdW-DF2 made the structures and vibrations, from starts that learned potentials proposed, and r²SCAN+rVV10, optB88-vdW and RPBE are single points on those structures. optB88-vdW is close kin to rev-vdW-DF2, so their agreement shows little, and RPBE has no dispersion, so it binds large fragments too weakly. A star marks what is adsorbed. Each fragment is alone in its cell on a clean face, where a film that grows is crowded and rough. Energies are electronic, with no zero-point energy unless they say so. Against 15 barriers of small molecules on Ru, Rh, Ir and NiAl, derived from measurements (three are those of functionals that match molecular beams, one of them RPBE), the mean absolute error was 0.41 eV (46% of the mean size) in rev-vdW-DF2, 0.50 (55%) in r²SCAN+rVV10, 0.35 (39%) in optB88-vdW and 0.16 (18%) in RPBE. On average rev-vdW-DF2 put the 7 from the gas 0.56 eV (77%) too low, the 5 splittings on the surface 0.29 eV (31%) too low and the 3 recombinations 0.28 eV (22%) too high. In rev-vdW-DF2, 29 differences between them of over 0.2 eV (0.87 on average) were 58% off, and 86% had the right sign. So rev-vdW-DF2 missed our pass mark (0.2 eV and 25%, with differences under 50% off and 85% right in sign). RPBE met it. Trends between faces are barely tested. No measured case had a halogen, a precursor or a large ligand, or was on Mo or a silicide. In all 26 whole reactions that were checked against tabulated enthalpies (of metal halides, carbonyls and RuO₄), all four methods put the way from the gaseous precursor to the film too far uphill, by a mean 1.6 to 1.9 eV a molecule (47% to 57% of the mean size). Their spread doesn't show this error, and how it's shared among the steps is unknown."], "members": [{"member": "Ru(0001)", "note": "Ru(cyclo[C(CHCH3)CHCHCHCH])(dmpd)* has a ring that lies on the slab, and holds its Ru by only one carbon, so it's well on the way to splitting.", "r²SCAN+rVV10": 0.69, "optB88-vdW": 0.59, "RPBE": 0.44}, {"member": "Ru(10-11)", "note": "The saddle's mode hardly changes the reacting Ru–C distance, so it's mainly another motion, such as a turn, a slide or an approach to the slab. Ru(cyclo[C(CHCH3)CHCHCHCH])(dmpd)* has a ring that lies on the slab, and holds its Ru by only one carbon, so it's well on the way to splitting. ", "rev-vdW-DF2": 0.37, "r²SCAN+rVV10": 0.41, "optB88-vdW": 0.45, "RPBE": 0.41}]}]}